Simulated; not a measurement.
{"formula": "BaAgP3O9", "space_group": "P2_12_12_1", "property": "band gap under pressure", "method": {"name": "r²SCAN, from cells of slightly less and more volume with the shape and atoms relaxed, at 0 K", "program": "dft", "known_error": "In our tests of r²SCAN on nine mostly stiff crystals without moments, the gap's dE/d ln V was on average 1.0 eV from the measured one and its dE/dP 7 meV per GPa, though a soft crystal's error per GPa can be many times that."}, "notes": ["The remaining notes are on the crystal's structure and ground state.", "r²SCAN puts Cu's and Ag's filled d levels too high, so such a compound's gap is typically 0.8 to 1.5 eV too narrow, and can close."], "caution": "Some of these results are doubtful; see the notes after them.", "structure": {"cell": {"a": 5.91, "b": 11.113, "c": 12.358}, "sites": [["Ag", "4a", 0.1029, 0.0166, 0.3665], ["Ba", "4a", 0.0958, 0.3904, 0.4187], ["P", "4a", 0.0896, 0.2956, 0.6854], ["P", "4a", 0.1055, 0.6537, 0.6432], ["P", "4a", 0.1113, 0.9138, 0.6317], ["O", "4a", -0.0075, 0.0627, 0.9308], ["O", "4a", 0.0139, 1.001, 0.5526], ["O", "4a", 0.0837, 0.1797, 0.763], ["O", "4a", 0.0766, 0.4021, 0.7732], ["O", "4a", 0.1062, 0.7815, 0.5806], ["O", "4a", 0.1154, 0.7979, 0.886], ["O", "4a", 0.1633, 0.0587, 0.1796], ["O", "4a", 0.1733, 0.3673, 0.1978], ["O", "4a", 0.1886, 0.6994, 0.1287]], "relaxed_in": "r²SCAN", "starting_structure": "a measured one from the Crystallography Open Database"}, "values": {"gap_slope_with_pressure_meV_per_GPa": -7.7, "gap_slope_with_log_volume_eV": 0.31, "least_direct_gap_slope_with_log_volume_eV": 0.07, "hydrostatic_bulk_modulus_GPa": 39.8}, "ground_state": {"method": "r²SCAN", "program": "dft", "energy_above_hull_meV_per_atom": 0, "band_gap_eV": 3.73, "magnetic_order": "none"}, "notes_on_the_results": {"notes": ["With 2% less and more volume (steps of 0.02 in ln V), and the shape and atoms relaxed, the pressure changes by +0.81 and −0.78 GPa, which is a bulk modulus of 39.8 GPa. Each 1% of volume changes a by 0.53%, b by 0.23% and c by 0.23%.", "The r²SCAN gap changes by −6 meV when squeezed and by +6 meV when stretched, so dE/d ln V is 0.31 eV and dE/dP is −7.7 meV per GPa.", "The least direct gap changes by −2 meV when squeezed and by 0 meV when stretched, so its dE/d ln V is 0.07 eV and its dE/dP is −1.6 meV per GPa. The two sides differ, so that slope is rough.", "A slope of under 1 eV in the volume is within the method's error, so even its sign is unsure."]}, "run_times": {"this_property": ["r²SCAN relaxation in a fixed cell, 6 runs (56 atoms, 60 k-points): from 59 s (5 steps) to 2.8 min (7 steps) on 16 vCPUs, summing to 10 min.", "r²SCAN single point with band energies, 3 runs (56 atoms, 12 k-points, bands at 21 k-points): 29 to 36 s each on 16 vCPUs (AMD EPYC), summing to 95 s.", "Together these used 3.2 vCPU-hours."]}}